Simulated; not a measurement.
{"formula": "Na2PbSnF6", "space_group": "R3", "property": "refractive index and optical absorption", "method": {"name": "r²SCAN with spin–orbit coupling, by independent particles, with the shift that would give HSE06's gap without the coupling, and without excitons, local fields or phonons", "program": "dft", "known_error": "In our tests it missed 15 measured gaps of compounds of Tl, Pb or Bi by 0.4 eV on average, mostly too low, and eight refractive indices were 4% too high."}, "notes": ["Each transition is smeared by 0.1 eV, which limits how well an onset is placed.", "In our tests on five halides of Tl or Pb, HSE06's gap with the coupling was 0.4 to 1.0 eV narrower than the measured one.", "The remaining notes are on the crystal's structure and ground state.", "Without spin–orbit coupling, the gap in r²SCAN of a halide of Tl or Pb is typically about 10% too narrow.", "With spin–orbit coupling a gap in r²SCAN is usually too narrow, so it needn't be nearer the real one than the gap without."], "structure": {"cell": {"a": 6.195, "c": 14.312}, "sites": [["Na", "3a", 0, 0, 0], ["Na", "3a", 0, 0, 0.5007], ["Pb", "3a", 0, 0, 0.2246], ["Sn", "3a", 0, 0, 0.725], ["F", "9b", 0.0424, 0.2719, 0.6231], ["F", "9b", 0.0415, 0.6047, 0.78]], "relaxed_in": "r²SCAN", "starting_structure": "a calculated one from the Alexandria database"}, "values": {"refractive_index_at_long_wavelengths": 1.68, "electronic_permittivity": 2.82, "refractive_index_at_589_nm": 1.71, "refractive_index_at_589_nm_by_polarisation": {"across c": 1.72, "along c": 1.71}, "birefringence_at_long_wavelengths": 0.005, "birefringence_at_589_nm": 0.008, "abbe_number": 26, "onset_of_direct_absorption_at_1_per_μm_eV": 4.59, "onset_above_band_gap_eV": 0.0, "onset_of_direct_absorption_at_10_per_μm_eV": 4.77, "direct_absorption_at_589_nm_per_μm": 0, "efficiency_of_an_ideal_solar_cell_0.5_μm_thick_by_direct_absorption_percent": 0.0}, "ground_state": {"method": "r²SCAN", "program": "dft", "energy_above_hull_meV_per_atom": 36, "magnetic_order": "none"}, "notes_on_the_results": {"notes": ["Every transition is moved up by 0.72 eV, which without the coupling would make the least direct gap 4.90 eV, as in HSE06. The coupling narrows r²SCAN's least direct gap by 0.31 eV, to 3.86 eV, which the shift makes 4.59 eV. It narrows r²SCAN's band gap by 0.31 eV, and the same change turns the 4.90 eV in HSE06 into 4.59 eV.", "Up to 12 eV, the mean ε₂, smoothed by 0.1 eV, has peaks of 0.96 at 4.9 eV, 3.1 at 6.4 eV, 3.0 at 8.0 eV and 2.4 at 9.2 eV.", "Without the coupling, by the same functional and shift, absorption would reach 1 per μm at 4.90 eV, which is at its band gap of 4.90 eV; the index at 589 nm would be 1.70; the Abbe number would be 28.2; a film's efficiency would be 0.0%."]}, "run_times": {"this_property": ["r²SCAN single point (10 atoms, 4×4×4 k-mesh): 12 s on 4 vCPUs (Intel Xeon).", "HSE06 single point with band energies (10 atoms, 50 k-points, bands at 2 k-points): 15 s on 16 vCPUs (Intel Xeon).", "r²SCAN+SOC single point with band energies (10 atoms, 4×4×4 k-mesh, with a search for the band edges over many further k-points): 18 s on 16 vCPUs (Intel Xeon).", "r²SCAN+SOC single point with independent-particle optics (10 atoms, 80 k-points, 5,120-point k-mesh for the optics, 156 bands): 6.0 min on 16 vCPUs (Intel Xeon).", "r²SCAN single point with independent-particle optics (10 atoms, 80 k-points, 5,120-point k-mesh for the optics, 78 bands): 4.1 min on 16 vCPUs (Intel Xeon).", "r²SCAN single point with independent-particle optics (10 atoms, 5×5×5 k-mesh, 78 bands, k·p interpolation between the k-points): 31 s on 4 vCPUs (Intel Xeon).", "Together these used 2.9 vCPU-hours."]}}